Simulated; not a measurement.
{"formula": "SrGe5Br12", "space_group": "C2/m", "property": "band gap", "method": {"name": "HSE06, without phonons or spin–orbit coupling, but for the values that name the coupling", "program": "dft", "known_error": "In our tests on 31 oxides and halides of Zn, Cd, Ga, In, Ge, Sn or Sb, HSE06's gap was nearly always narrower than the measured one, by 0.55 eV on average."}, "notes": ["Whether the gap is direct is left open, since the calculated cell is nearly 3 copies of a smaller one, whose bands it folds together."], "values": {"band_gap_eV": 2.94, "gap_type": null, "least_direct_gap_eV": null, "band_gap_with_spin_orbit_eV": 2.91}, "structure": {"cell": {"a": 7.063, "b": 12.235, "c": 12.833, "beta": 100.57}, "sites": [["Sr", "2a", 0, 0, 0], ["Ge", "2d", 0, 0.5, 0.5], ["Ge", "4g", 0, 0.3333, 0], ["Ge", "4h", 0, 0.167, 0.5], ["Br", "4i", 0.1256, 0, 0.3742], ["Br", "4i", 0.3129, 0, 0.8694], ["Br", "8j", 0.125, 0.3329, 0.3764], ["Br", "8j", 0.2217, 0.1783, 0.1305]], "relaxed_in": "r²SCAN+rVV10", "starting_structure": "a calculated one from the Alexandria database"}, "ground_state": {"method": "r²SCAN+rVV10", "program": "dft", "energy_above_hull_meV_per_atom": 31, "band_gap_eV": 2.42, "magnetic_order": "none"}, "notes_on_the_results": {"notes": ["The gap with spin–orbit coupling is HSE06's, less the 0.03 eV that the coupling takes from the gap in r²SCAN on this structure."]}, "run_times": {"this_property": ["HSE06 single point with band energies (18 atoms, 24 k-points, bands at 4 k-points): 33 s on 32 vCPUs (Intel Xeon).", "r²SCAN single point (18 atoms, 24 k-points): 23 s on 4 vCPUs (Intel Xeon).", "r²SCAN single point (18 atoms, 75 k-points): 13 s on 16 vCPUs (Intel Xeon).", "r²SCAN single point with band energies, 2 runs (18 atoms, 24 k-points): 12 s (bands at 37 k-points) and 20 s (bands at 55 k-points) on 16 vCPUs (Intel Xeon).", "r²SCAN+SOC single point with band energies (18 atoms, 24 k-points, with a search for the band edges over many further k-points): 35 s on 16 vCPUs (Intel Xeon).", "Together these used 40 vCPU-minutes.", "Of these, the runs added for a study of the band edges with spin–orbit coupling (methods run: r²SCAN, r²SCAN+SOC) used 23 vCPU-minutes.", "A calculation may also rest on runs that weren't added for it."]}}